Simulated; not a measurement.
{"formula": "YSc3Au2", "space_group": "Pmc2_1", "property": "Bader charges", "method": {"name": "r²SCAN, with Bader's analysis of the density", "program": "our DFT code", "known_error": "In our tests on over 100 crystals, our DFT code's and VASP's mean charges of an element differed by 0.01 e in the median, and by about 0.3 e at most, in perchlorates, where our DFT code's match a calculation with all the electrons."}, "notes": ["A Bader charge is not an oxidation state: in a salt it's usually smaller, and in an alloy it also counts how the atoms share the space.", "Our own script averages the atoms' charges, and gives any maximum of the density on a bond between two like atoms of a non-metal or metalloid to those atoms.", "Electrons between the atoms, as in an electride, count as an atom's unless the density has a maximum there.", "The values leave out spin–orbit coupling."], "values": {"mean_charges_e": {"Y": 1.55, "Sc": 1.47, "Au": -2.99}, "mean_basin_volumes_Å3": {"Y": 17.2, "Sc": 13.0, "Au": 39.6}}, "structure": {"cell": {"a": 4.71, "b": 8.415, "c": 6.825}, "sites": [["Y", "2a", 0, 0.0701, 0], ["Sc", "2a", 0, 0.3338, 0.3684], ["Sc", "2b", 0.5, 0.1794, 0.6642], ["Sc", "2b", 0.5, 0.4316, 0.0353], ["Au", "2a", 0, 0.3538, 0.7632], ["Au", "2b", 0.5, 0.1542, 0.267]], "relaxed_in": "r²SCAN", "starting_structure": "a calculated one from the Alexandria database"}, "ground_state": {"method": "r²SCAN", "program": "our DFT code", "energy_above_hull_meV_per_atom": 12, "magnetic_order": "none"}, "run_times": {"this_property": ["Our DFT code, r²SCAN single point with Bader charges (12 atoms, 324 k-points): 20 s on 16 vCPUs (AMD EPYC)."]}}